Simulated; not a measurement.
{"material": "amorphous Y₂O₃ on GaSb", "family": "amorphous insulators on silicon, germanium and other cubic channels", "design": {"channel": "GaSb", "host": "Y", "guest": "Y", "share": 0.4, "nitrogen": 0}, "what": "one periodic stack of amorphous Y₂O₃ and GaSb(001), with two interfaces", "formula": "Ga48Y60O102Sb40", "method": "A stack is periodic, with two abrupt interfaces on GaSb(001), and has no native oxide, interlayer, hydrogen or fixed charge. Both of the channel's faces end in Ga. The insulator has just enough extra anions to take the electrons of the faces' cut bonds. The insulator was melted and quenched between the faces by the learned potential PET-MAD, with every mass set to 25 u, under restraints that keep the channel whole, its back bonds free of anions, the anions apart and the film unpolarised. Then r²SCAN relaxed it for up to about eight steps at one k-point, with the channel's inner planes held, and lined up the two sides by the potentials at their atoms. The insulator's edges are medians over 6 cells of the glass alone, which PET-MAD quenched and r²SCAN relaxed. They are from PBE0 with 1/ε∞ of exact exchange, in one snapshot of PET-MAD's zero-point and 300 K vibrations. The channel's edges are HSE06's at r²SCAN's lattice, with the valence edge raised as spin–orbit coupling raises r²SCAN's. The code is our DFT code, but for the channel's lattice and spin–orbit shift and the glass's ε∞, which are VASP's.", "check_against_measurements": {"summary": "This method failed its check, against internal photoemission from one group on 12 channels and photoemission from seven groups on silicon. Between channels, a change in the insulator's conduction edge over the channel's valence edge was 0.68 eV off (root mean square), where 0.5 was allowed and predicting no change gives 0.70. A change of insulator was 0.69 eV off for electrons, against 0.64, and 0.87 for holes, against 0.92. Without silica, both were about twice as far off as predicting no change. Against internal photoemission, the conduction edges of insulators other than silica lay 0.5 eV too low on silicon, on average, and 0.5 eV too high on germanium. Barriers for holes were 0.7 eV too high on average, and Al₂O₃'s and HfO₂'s on silicon 0.9 to 2.3 eV too high. Nine of the alloy channels weren't compared, SiGe among them. The channel's gap, which the barrier for electrons subtracts, is unchecked, as are the density, the permittivity and the bonds.", "properties": {}}, "caveats": ["The potential feels no long-range field, and it sets where the ions near the interface end up, and so the interface's dipole. Melting eight pairs again in r²SCAN moved their mean barriers by up to 0.7 eV, and the standard errors leave that out.", "A stack has a gap if r²SCAN gives it over 0.3 eV at its one k-point. The others are averaged in, and the mean is unsound if they are the majority.", "By our own rule, a cell is partly crystallised if its cations' strongest Bragg peak is over half a perfect crystal's. Glassy ones have 0.15 to 0.4 of it, and some lie between.", "The hybrid's gaps of these glasses can miss those of real films by about 2 eV either way. Silica's is 9.9 eV against a measured 8.9 (Afanas'ev and Stesmans, 2000)."], "this_stack": {"electron_barrier_ev": 1.905, "hole_barrier_ev": 3.042, "r2scan_gap_at_one_k_point_ev": 1.121}, "mean_of_all_stacks": {"electron_barrier_ev": 1.888, "hole_barrier_ev": 3.059, "percent_with_a_gap": 90.0}, "partly_crystallised": false, "strongest_bragg_peak_of_the_cations": 0.466, "mean_atom_of_the_channel_faces": {"bonds_to_insulator_anions": 2.062, "bonds_to_insulator_cations": 0.0, "bonds_along_the_face": 0.0, "share_with_under_four_bonds": 0.0}, "largest_force_left_ev_angstrom": 0.07, "quench_ps": 13.8, "structure_from_learned_potential": {"lattice_angstrom": [[12.272, 0.0, 0.0], [0.0, 12.272, 0.0], [0.0, 0.0, 33.411]], "sites_fractional": [["Ga", 0.9777, 0.9721, 0.456], ["Ga", 0.2683, 0.2793, 0.4656], ["Ga", 0.0184, 0.5339, 0.4593], ["Ga", 0.2448, 0.7197, 0.4648], ["Ga", 0.5451, 0.0422, 0.4636], ["Ga", 0.7331, 0.246, 0.4662], ["Ga", 0.4739, 0.4801, 0.4554], ["Ga", 0.7734, 0.7771, 0.4557], ["Sb", 0.1229, 0.3773, 0.4179], ["Sb", 0.3819, 0.1347, 0.4187], ["Sb", 0.1366, 0.8715, 0.4174], ["Sb", 0.3736, 0.6255, 0.4116], ["Sb", 0.6272, 0.3753, 0.4138], ["Sb", 0.8727, 0.1312, 0.4172], ["Sb", 0.6269, 0.8879, 0.4137], ["Sb", 0.8796, 0.6336, 0.4103], ["Ga", 0.9997, 0.2517, 0.3696], ["Ga", 0.2552, 0.004, 0.3706], ["Ga", 0.0092, 0.7575, 0.3672], ["Ga", 0.2466, 0.4967, 0.3679], ["Ga", 0.5004, 0.2502, 0.3677], ["Ga", 0.7547, 0.008, 0.3674], ["Ga", 0.5022, 0.7547, 0.3678], ["Ga", 0.7524, 0.5023, 0.3673], ["Sb", 0.125, 0.125, 0.3214], ["Sb", 0.375, 0.375, 0.3214], ["Sb", 0.125, 0.625, 0.3214], ["Sb", 0.375, 0.875, 0.3214], ["Sb", 0.625, 0.125, 0.3214], ["Sb", 0.875, 0.375, 0.3214], ["Sb", 0.625, 0.625, 0.3214], ["Sb", 0.875, 0.875, 0.3214], ["Ga", 0.0, 0.0, 0.2755], ["Ga", 0.25, 0.25, 0.2755], ["Ga", 0.0, 0.5, 0.2755], ["Ga", 0.25, 0.75, 0.2755], ["Ga", 0.5, 0.0, 0.2755], ["Ga", 0.75, 0.25, 0.2755], ["Ga", 0.5, 0.5, 0.2755], ["Ga", 0.75, 0.75, 0.2755], ["Sb", 0.125, 0.375, 0.2296], ["Sb", 0.375, 0.125, 0.2296], ["Sb", 0.125, 0.875, 0.2296], ["Sb", 0.375, 0.625, 0.2296], ["Sb", 0.625, 0.375, 0.2296], ["Sb", 0.875, 0.125, 0.2296], ["Sb", 0.625, 0.875, 0.2296], ["Sb", 0.875, 0.625, 0.2296], ["Ga", 0.0, 0.25, 0.1837], ["Ga", 0.25, 0.0, 0.1837], ["Ga", 0.0, 0.75, 0.1837], ["Ga", 0.25, 0.5, 0.1837], ["Ga", 0.5, 0.25, 0.1837], ["Ga", 0.75, 0.0, 0.1837], ["Ga", 0.5, 0.75, 0.1837], ["Ga", 0.75, 0.5, 0.1837], ["Sb", 0.125, 0.125, 0.1377], ["Sb", 0.375, 0.375, 0.1377], ["Sb", 0.125, 0.625, 0.1377], ["Sb", 0.375, 0.875, 0.1377], ["Sb", 0.625, 0.125, 0.1377], ["Sb", 0.875, 0.375, 0.1377], ["Sb", 0.625, 0.625, 0.1377], ["Sb", 0.875, 0.875, 0.1377], ["Ga", 0.0004, 0.0025, 0.0913], ["Ga", 0.2497, 0.2508, 0.0884], ["Ga", 0.0066, 0.494, 0.0911], ["Ga", 0.256, 0.7458, 0.093], ["Ga", 0.498, 0.9989, 0.0896], ["Ga", 0.756, 0.246, 0.0948], ["Ga", 0.4945, 0.504, 0.0919], ["Ga", 0.745, 0.7529, 0.0895], ["Sb", 0.135, 0.3847, 0.0389], ["Sb", 0.3752, 0.1221, 0.0413], ["Sb", 0.1381, 0.8811, 0.0485], ["Sb", 0.392, 0.6442, 0.0454], ["Sb", 0.6322, 0.3717, 0.0507], ["Sb", 0.8775, 0.1356, 0.0457], ["Sb", 0.6172, 0.8795, 0.038], ["Sb", 0.8779, 0.6219, 0.048], ["Ga", 0.9805, 0.2856, 0.9968], ["Ga", 0.2592, 0.9878, 0.9926], ["Ga", 0.0293, 0.7311, 0.0106], ["Ga", 0.2493, 0.5444, 0.9988], ["Ga", 0.5309, 0.2305, 0.0025], ["Ga", 0.7317, 0.0304, 0.9979], ["Ga", 0.4907, 0.833, 0.9723], ["Ga", 0.7719, 0.4791, 0.0042], ["O", 0.4662, 0.2093, 0.6679], ["O", 0.1678, 0.0156, 0.9482], ["Y", 0.6428, 0.2432, 0.6774], ["Y", 0.1782, 0.5299, 0.6234], ["Y", 0.3074, 0.8377, 0.5631], ["Y", 0.6433, 0.6118, 0.8148], ["O", 0.1062, 0.5943, 0.7419], ["O", 0.4985, 0.8055, 0.5693], ["O", 0.642, 0.1393, 0.4877], ["O", 0.3442, 0.7621, 0.5032], ["Y", 0.0331, 0.6587, 0.54], ["Y", 0.0602, 0.9578, 0.8377], ["O", 0.155, 0.7517, 0.5734], ["Y", 0.1546, 0.1341, 0.6751], ["O", 0.4811, 0.9748, 0.5082], ["O", 0.4393, 0.7235, 0.693], ["Y", 0.8026, 0.2146, 0.9376], ["O", 0.4967, 0.6863, 0.9529], ["O", 0.2681, 0.1789, 0.6295], ["Y", 0.5713, 0.0574, 0.9091], ["Y", 0.4092, 0.045, 0.646], ["O", 0.7476, 0.0875, 0.5708], ["O", 0.0721, 0.4645, 0.6719], ["Y", 0.1125, 0.7013, 0.9254], ["Y", 0.4957, 0.8634, 0.8334], ["Y", 0.8829, 0.3145, 0.8199], ["O", 0.3168, 0.041, 0.7051], ["O", 0.8138, 0.6747, 0.8027], ["Y", 0.1959, 0.4492, 0.7249], ["O", 0.7093, 0.1545, 0.8887], ["O", 0.6807, 0.9632, 0.7427], ["O", 0.1742, 0.3399, 0.9141], ["Y", 0.6454, 0.7171, 0.9182], ["O", 0.9192, 0.7806, 0.5648], ["Y", 0.8649, 0.1512, 0.7308], ["O", 0.9299, 0.5154, 0.5053], ["Y", 0.1277, 0.4338, 0.8557], ["O", 0.3547, 0.8684, 0.6283], ["O", 0.5404, 0.5136, 0.5052], ["O", 0.3009, 0.4385, 0.5867], ["O", 0.4694, 0.9647, 0.777], ["O", 0.0567, 0.8486, 0.89], ["O", 0.1223, 0.6362, 0.482], ["Y", 0.4204, 0.414, 0.5395], ["Y", 0.7192, 0.5903, 0.7013], ["O", 0.1221, 0.9374, 0.6699], ["O", 0.1035, 0.0174, 0.7756], ["O", 0.8173, 0.0205, 0.9523], ["O", 0.208, 0.2567, 0.7193], ["Y", 0.383, 0.1628, 0.8461], ["Y", 0.1036, 0.1845, 0.9003], ["Y", 0.3748, 0.1044, 0.535], ["O", 0.9799, 0.0102, 0.5912], ["O", 0.988, 0.7961, 0.9632], ["O", 0.7966, 0.3501, 0.892], ["Y", 0.9876, 0.9634, 0.9404], ["Y", 0.3874, 0.6213, 0.8939], ["O", 0.6013, 0.7728, 0.7892], ["O", 0.5366, 0.7047, 0.867], ["Y", 0.9208, 0.7246, 0.8553], ["O", 0.2165, 0.8239, 0.7423], ["O", 0.7251, 0.3932, 0.8137], ["O", 0.4676, 0.2513, 0.5266], ["O", 0.2715, 0.565, 0.8463], ["O", 0.541, 0.3623, 0.5917], ["O", 0.7021, 0.8528, 0.6175], ["Y", 0.6066, 0.3392, 0.8649], ["Y", 0.726, 0.5224, 0.5042], ["O", 0.864, 0.3806, 0.9757], ["Y", 0.542, 0.7906, 0.5067], ["O", 0.3246, 0.5191, 0.9509], ["O", 0.5297, 0.4714, 0.8256], ["O", 0.877, 0.5227, 0.7244], ["O", 0.0369, 0.5244, 0.5824], ["Y", 0.8507, 0.5024, 0.9142], ["O", 0.5018, 0.4662, 0.9083], ["O", 0.7481, 0.33, 0.5144], ["Y", 0.801, 0.0382, 0.8509], ["O", 0.6904, 0.8851, 0.5253], ["O", 0.6048, 0.4328, 0.6792], ["Y", 0.2206, 0.6905, 0.791], ["Y", 0.8605, 0.9403, 0.5388], ["O", 0.3544, 0.4023, 0.4772], ["Y", 0.627, 0.2244, 0.5517], ["O", 0.3684, 0.9173, 0.9626], ["Y", 0.2779, 0.9241, 0.8987], ["O", 0.8882, 0.8915, 0.8253], ["O", 0.6389, 0.1466, 0.974], ["O", 0.9814, 0.1975, 0.9513], ["O", 0.2756, 0.7493, 0.9092], ["Y", 0.2685, 0.8016, 0.6801], ["O", 0.3277, 0.5718, 0.7573], ["O", 0.0586, 0.7065, 0.8169], ["O", 0.5502, 0.9351, 0.6695], ["O", 0.319, 0.3252, 0.8547], ["O", 0.988, 0.2458, 0.5711], ["Y", 0.2881, 0.9712, 0.7715], ["O", 0.8388, 0.5499, 0.6494], ["O", 0.185, 0.3956, 0.7901], ["Y", 0.3758, 0.3291, 0.6319], ["Y", 0.1356, 0.2235, 0.7843], ["O", 0.4778, 0.2152, 0.901], ["O", 0.4308, 0.3778, 0.7475], ["O", 0.6341, 0.9792, 0.845], ["O", 0.7731, 0.3042, 0.7166], ["Y", 0.0976, 0.1148, 0.5479], ["O", 0.5376, 0.2301, 0.8176], ["O", 0.8816, 0.8647, 0.4766], ["O", 0.9197, 0.7765, 0.65], ["Y", 0.9926, 0.6379, 0.6868], ["O", 0.8871, 0.9716, 0.7217], ["Y", 0.5293, 0.7777, 0.6357], ["O", 0.3091, 0.1483, 0.786], ["Y", 0.6141, 0.366, 0.7651], ["O", 0.7739, 0.6417, 0.8837], ["Y", 0.8006, 0.7001, 0.6089], ["O", 0.9444, 0.7516, 0.7378], ["O", 0.9647, 0.0574, 0.8819], ["O", 0.7668, 0.5387, 0.5659], ["O", 0.3174, 0.4645, 0.6719], ["O", 0.4944, 0.0908, 0.5866], ["O", 0.7034, 0.5462, 0.9594], ["O", 0.0534, 0.2636, 0.8451], ["O", 0.9782, 0.2005, 0.6729], ["O", 0.7038, 0.7672, 0.7093], ["O", 0.1504, 0.6903, 0.6552], ["O", 0.9965, 0.0299, 0.5064], ["Y", 0.4508, 0.538, 0.7118], ["Y", 0.7446, 0.933, 0.6779], ["Y", 0.9588, 0.5849, 0.7782], ["Y", 0.043, 0.8965, 0.728], ["O", 0.3047, 0.8448, 0.8227], ["Y", 0.0461, 0.8536, 0.6155], ["O", 0.6073, 0.55, 0.7508], ["O", 0.0053, 0.5848, 0.8986], ["O", 0.2286, 0.2033, 0.5111], ["Y", 0.5166, 0.5069, 0.9705], ["Y", 0.39, 0.208, 0.7307], ["O", 0.6871, 0.6878, 0.4873], ["Y", 0.6138, 0.0839, 0.7847], ["Y", 0.6715, 0.4661, 0.6175], ["Y", 0.3631, 0.4427, 0.8063], ["O", 0.7916, 0.1379, 0.798], ["O", 0.4566, 0.3384, 0.9767], ["Y", 0.9146, 0.4045, 0.5635], ["O", 0.4266, 0.9962, 0.8759], ["O", 0.9646, 0.4695, 0.8283], ["O", 0.7586, 0.1086, 0.6654], ["Y", 0.797, 0.8284, 0.7666], ["O", 0.5788, 0.1999, 0.7367], ["O", 0.2421, 0.001, 0.5583], ["O", 0.6355, 0.6344, 0.6368], ["O", 0.2004, 0.0621, 0.8627], ["Y", 0.3555, 0.3484, 0.9207], ["Y", 0.545, 0.8463, 0.7326], ["O", 0.1337, 0.6373, 0.9871], ["Y", 0.9052, 0.3847, 0.6794], ["O", 0.9716, 0.2594, 0.7639], ["Y", 0.8793, 0.1539, 0.6154], ["Y", 0.6156, 0.961, 0.5747], ["O", 0.8018, 0.3294, 0.6194], ["O", 0.5952, 0.8842, 0.9348]]}, "structure_after_r2scan": {"lattice_angstrom": [[12.272, 0.0, 0.0], [0.0, 12.272, 0.0], [0.0, 0.0, 33.411]], "sites_fractional": [["Ga", 0.9753, 0.9645, 0.4553], ["Ga", 0.2699, 0.269, 0.4646], ["Ga", 0.016, 0.5255, 0.4575], ["Ga", 0.2417, 0.7103, 0.463], ["Ga", 0.5459, 0.0293, 0.4626], ["Ga", 0.7324, 0.2354, 0.4653], ["Ga", 0.4729, 0.4725, 0.4548], ["Ga", 0.7708, 0.768, 0.4552], ["Sb", 0.1241, 0.3713, 0.4176], ["Sb", 0.3844, 0.1283, 0.4183], ["Sb", 0.1364, 0.8677, 0.4174], ["Sb", 0.3736, 0.6188, 0.4107], ["Sb", 0.628, 0.37, 0.4136], ["Sb", 0.8742, 0.1261, 0.4167], ["Sb", 0.6292, 0.8821, 0.4123], ["Sb", 0.8813, 0.6301, 0.4092], ["Ga", 0.9992, 0.25, 0.3691], ["Ga", 0.2546, 0.0023, 0.3706], ["Ga", 0.0092, 0.7568, 0.3668], ["Ga", 0.2445, 0.4934, 0.3674], ["Ga", 0.499, 0.2477, 0.3675], ["Ga", 0.7543, 0.007, 0.3669], ["Ga", 0.5002, 0.7521, 0.3677], ["Ga", 0.7515, 0.5005, 0.3674], ["Sb", 0.125, 0.125, 0.3214], ["Sb", 0.375, 0.375, 0.3214], ["Sb", 0.125, 0.625, 0.3214], ["Sb", 0.375, 0.875, 0.3214], ["Sb", 0.625, 0.125, 0.3214], ["Sb", 0.875, 0.375, 0.3214], ["Sb", 0.625, 0.625, 0.3214], ["Sb", 0.875, 0.875, 0.3214], ["Ga", 0.0, 0.0, 0.2755], ["Ga", 0.25, 0.25, 0.2755], ["Ga", 0.0, 0.5, 0.2755], ["Ga", 0.25, 0.75, 0.2755], ["Ga", 0.5, 0.0, 0.2755], ["Ga", 0.75, 0.25, 0.2755], ["Ga", 0.5, 0.5, 0.2755], ["Ga", 0.75, 0.75, 0.2755], ["Sb", 0.125, 0.375, 0.2296], ["Sb", 0.375, 0.125, 0.2296], ["Sb", 0.125, 0.875, 0.2296], ["Sb", 0.375, 0.625, 0.2296], ["Sb", 0.625, 0.375, 0.2296], ["Sb", 0.875, 0.125, 0.2296], ["Sb", 0.625, 0.875, 0.2296], ["Sb", 0.875, 0.625, 0.2296], ["Ga", 0.0, 0.25, 0.1837], ["Ga", 0.25, 0.0, 0.1837], ["Ga", 0.0, 0.75, 0.1837], ["Ga", 0.25, 0.5, 0.1837], ["Ga", 0.5, 0.25, 0.1837], ["Ga", 0.75, 0.0, 0.1837], ["Ga", 0.5, 0.75, 0.1837], ["Ga", 0.75, 0.5, 0.1837], ["Sb", 0.125, 0.125, 0.1377], ["Sb", 0.375, 0.375, 0.1377], ["Sb", 0.125, 0.625, 0.1377], ["Sb", 0.375, 0.875, 0.1377], ["Sb", 0.625, 0.125, 0.1377], ["Sb", 0.875, 0.375, 0.1377], ["Sb", 0.625, 0.625, 0.1377], ["Sb", 0.875, 0.875, 0.1377], ["Ga", 0.9971, 0.005, 0.0912], ["Ga", 0.2482, 0.2503, 0.0881], ["Ga", 0.0053, 0.4931, 0.0912], ["Ga", 0.2568, 0.745, 0.0933], ["Ga", 0.4967, 0.998, 0.0895], ["Ga", 0.7549, 0.2468, 0.0939], ["Ga", 0.4934, 0.5047, 0.0914], ["Ga", 0.743, 0.7538, 0.0901], ["Sb", 0.1279, 0.3797, 0.0382], ["Sb", 0.3681, 0.1164, 0.0413], ["Sb", 0.1313, 0.8756, 0.0503], ["Sb", 0.3865, 0.6407, 0.0437], ["Sb", 0.6239, 0.3674, 0.0499], ["Sb", 0.8726, 0.1329, 0.0436], ["Sb", 0.6113, 0.8738, 0.0383], ["Sb", 0.8719, 0.6189, 0.0493], ["Ga", 0.97, 0.285, 0.9939], ["Ga", 0.2459, 0.9786, 0.9941], ["Ga", 0.025, 0.7245, 0.0124], ["Ga", 0.2405, 0.5365, 0.9977], ["Ga", 0.5223, 0.2238, 0.0017], ["Ga", 0.7233, 0.0237, 0.9979], ["Ga", 0.4781, 0.8201, 0.974], ["Ga", 0.7611, 0.4803, 0.0051], ["O", 0.4639, 0.1892, 0.6663], ["O", 0.1548, 0.005, 0.9488], ["Y", 0.6401, 0.2265, 0.6762], ["Y", 0.1754, 0.5071, 0.6223], ["Y", 0.3041, 0.8248, 0.5607], ["Y", 0.6356, 0.6012, 0.8147], ["O", 0.1038, 0.575, 0.7407], ["O", 0.4962, 0.7879, 0.5672], ["O", 0.6431, 0.1267, 0.4862], ["O", 0.3424, 0.7487, 0.5014], ["Y", 0.031, 0.6452, 0.5386], ["Y", 0.0525, 0.93, 0.8358], ["O", 0.1508, 0.7426, 0.5707], ["Y", 0.1522, 0.1127, 0.6721], ["O", 0.4808, 0.9603, 0.5065], ["O", 0.4353, 0.7051, 0.6903], ["Y", 0.7833, 0.2107, 0.9386], ["O", 0.4784, 0.6767, 0.9508], ["O", 0.2661, 0.1595, 0.6266], ["Y", 0.5672, 0.0428, 0.9065], ["Y", 0.4062, 0.0261, 0.6434], ["O", 0.7441, 0.0696, 0.5694], ["O", 0.0694, 0.443, 0.6706], ["Y", 0.0932, 0.6899, 0.9252], ["Y", 0.4867, 0.8494, 0.8308], ["Y", 0.8878, 0.2971, 0.8067], ["O", 0.3136, 0.0195, 0.702], ["O", 0.8057, 0.657, 0.8002], ["Y", 0.1942, 0.4286, 0.7232], ["O", 0.7062, 0.1446, 0.8866], ["O", 0.6754, 0.946, 0.7396], ["O", 0.1651, 0.3199, 0.9087], ["Y", 0.6277, 0.7089, 0.9171], ["O", 0.9157, 0.7653, 0.5635], ["Y", 0.8605, 0.1251, 0.7256], ["O", 0.9279, 0.5029, 0.5034], ["Y", 0.129, 0.4052, 0.8495], ["O", 0.3511, 0.8506, 0.6256], ["O", 0.5374, 0.5052, 0.5051], ["O", 0.3007, 0.4202, 0.5856], ["O", 0.4658, 0.9512, 0.7741], ["O", 0.0258, 0.8295, 0.8899], ["O", 0.1199, 0.6267, 0.4804], ["Y", 0.4205, 0.3992, 0.5385], ["Y", 0.7174, 0.5716, 0.7005], ["O", 0.1176, 0.9172, 0.6679], ["O", 0.0986, 0.995, 0.7731], ["O", 0.8055, 0.0102, 0.9518], ["O", 0.2088, 0.2341, 0.7157], ["Y", 0.3761, 0.1447, 0.8439], ["Y", 0.0886, 0.1656, 0.8969], ["Y", 0.3728, 0.0904, 0.5323], ["O", 0.9775, 0.9953, 0.5894], ["O", 0.981, 0.7892, 0.9656], ["O", 0.7417, 0.3549, 0.9034], ["Y", 0.9729, 0.95, 0.9394], ["Y", 0.3696, 0.6119, 0.8925], ["O", 0.5962, 0.759, 0.7873], ["O", 0.5202, 0.6923, 0.865], ["Y", 0.9063, 0.7112, 0.8539], ["O", 0.2104, 0.8028, 0.7385], ["O", 0.7239, 0.3548, 0.8142], ["O", 0.4669, 0.237, 0.5239], ["O", 0.2629, 0.5464, 0.8431], ["O", 0.5391, 0.3438, 0.5902], ["O", 0.6992, 0.8336, 0.6147], ["Y", 0.5986, 0.3201, 0.8641], ["Y", 0.7231, 0.5089, 0.5032], ["O", 0.8558, 0.3843, 0.9764], ["Y", 0.5385, 0.7734, 0.5047], ["O", 0.3102, 0.5078, 0.9492], ["O", 0.5318, 0.4508, 0.8217], ["O", 0.8758, 0.5009, 0.7241], ["O", 0.035, 0.5104, 0.5807], ["Y", 0.8257, 0.4995, 0.9164], ["O", 0.483, 0.4577, 0.9052], ["O", 0.7466, 0.3176, 0.5137], ["Y", 0.7982, 0.0286, 0.8484], ["O", 0.6883, 0.8692, 0.5227], ["O", 0.6016, 0.4146, 0.6775], ["Y", 0.2159, 0.6732, 0.7885], ["Y", 0.8579, 0.9266, 0.5377], ["O", 0.354, 0.3933, 0.476], ["Y", 0.6243, 0.2081, 0.5506], ["O", 0.3552, 0.9054, 0.9649], ["Y", 0.2721, 0.9159, 0.9023], ["O", 0.8765, 0.8783, 0.8221], ["O", 0.629, 0.1378, 0.9734], ["O", 0.9653, 0.2012, 0.947], ["O", 0.2551, 0.7414, 0.9057], ["Y", 0.2645, 0.7819, 0.677], ["O", 0.3246, 0.5526, 0.7553], ["O", 0.0508, 0.7101, 0.8139], ["O", 0.5466, 0.9167, 0.6663], ["O", 0.3153, 0.3092, 0.8517], ["O", 0.984, 0.2325, 0.5698], ["Y", 0.2834, 0.9496, 0.7676], ["O", 0.8369, 0.5295, 0.6486], ["O", 0.1876, 0.3679, 0.7864], ["Y", 0.3739, 0.3092, 0.6306], ["Y", 0.1336, 0.1964, 0.7791], ["O", 0.4682, 0.1979, 0.8994], ["O", 0.4272, 0.3587, 0.7455], ["O", 0.6291, 0.9667, 0.8439], ["O", 0.77, 0.284, 0.7162], ["Y", 0.096, 0.1034, 0.5468], ["O", 0.5272, 0.2071, 0.8151], ["O", 0.8805, 0.8559, 0.4751], ["O", 0.9176, 0.7562, 0.6482], ["Y", 0.9891, 0.6157, 0.6843], ["O", 0.882, 0.9468, 0.7188], ["Y", 0.5268, 0.7584, 0.6334], ["O", 0.3028, 0.1255, 0.7837], ["Y", 0.6104, 0.3483, 0.7652], ["O", 0.7515, 0.6327, 0.8803], ["Y", 0.7983, 0.6813, 0.6073], ["O", 0.9358, 0.7295, 0.7345], ["O", 0.9581, 0.0383, 0.8797], ["O", 0.7653, 0.5224, 0.5649], ["O", 0.3149, 0.4448, 0.6701], ["O", 0.492, 0.075, 0.5839], ["O", 0.6897, 0.552, 0.9608], ["O", 0.045, 0.238, 0.8384], ["O", 0.9757, 0.1772, 0.6694], ["O", 0.6961, 0.7491, 0.7066], ["O", 0.1478, 0.6681, 0.6527], ["O", 0.9922, 0.021, 0.5057], ["Y", 0.4486, 0.5195, 0.7101], ["Y", 0.7401, 0.9125, 0.675], ["Y", 0.9558, 0.5758, 0.7763], ["Y", 0.0385, 0.8727, 0.7259], ["O", 0.3066, 0.8206, 0.8157], ["Y", 0.0413, 0.8375, 0.6134], ["O", 0.6051, 0.532, 0.7494], ["O", 0.9765, 0.5845, 0.8979], ["O", 0.2274, 0.1925, 0.5097], ["Y", 0.5045, 0.496, 0.9672], ["Y", 0.3893, 0.1873, 0.7294], ["O", 0.6845, 0.6734, 0.4846], ["Y", 0.6111, 0.0666, 0.7825], ["Y", 0.6701, 0.4475, 0.6166], ["Y", 0.3625, 0.4262, 0.804], ["O", 0.7941, 0.1193, 0.7931], ["O", 0.4482, 0.3277, 0.9738], ["Y", 0.9114, 0.3911, 0.5619], ["O", 0.4191, 0.9787, 0.8746], ["O", 0.969, 0.4498, 0.8225], ["O", 0.7567, 0.0902, 0.6646], ["Y", 0.7905, 0.8124, 0.7643], ["O", 0.5763, 0.183, 0.735], ["O", 0.2402, 0.988, 0.5553], ["O", 0.634, 0.6158, 0.635], ["O", 0.19, 0.0381, 0.8625], ["Y", 0.3462, 0.3343, 0.9179], ["Y", 0.5393, 0.83, 0.73], ["O", 0.1255, 0.6307, 0.987], ["Y", 0.9046, 0.3621, 0.6804], ["O", 0.9754, 0.2424, 0.753], ["Y", 0.8761, 0.1383, 0.6134], ["Y", 0.612, 0.9434, 0.5722], ["O", 0.7968, 0.3104, 0.6186], ["O", 0.5803, 0.8744, 0.9358]]}, "definitions": "The barrier for holes is the channel's valence edge less the insulator's, and that for electrons is the insulator's conduction edge less the channel's. By our own rule, the glass's valence edge passes over one filled level for every 20 anions, which in oxides usually puts it 0.2 to 0.7 eV under the highest, and with nitrogen can put it further. Its conduction edge passes over up to as many empty levels that are spread over fewer than ten atoms.", "run_times": ["r²SCAN and HSE06 on the channel's crystal in our DFT code (8 atoms): 64 s on 16 vCPUs (AMD EPYC).", "melt, quench and vibrations of the glass with PET-MAD, 6 runs (100 atoms): 794 to 1,457 s each on 4 vCPUs (AMD EPYC, Intel Xeon).", "r²SCAN relaxation of the glass in our DFT code, 6 runs (100 atoms): 71 to 793 s each on 16 vCPUs (AMD EPYC, Intel Xeon).", "levels of the glass in our DFT code, once with HSE06 and twice with dielectric-dependent PBE0, 6 runs (100 atoms): 268 to 374 s each on 16 vCPUs (AMD EPYC, Intel Xeon).", "melt and quench of the insulator on the channel with PET-MAD, 10 runs (250 atoms): 678 to 2,025 s each on 16 vCPUs (AMD EPYC, Intel Xeon).", "r²SCAN relaxation of the stack in our DFT code, 10 runs (250 atoms): 273 to 934 s each on 16 vCPUs (AMD EPYC, Intel Xeon)."]}